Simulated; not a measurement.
{"material": "Sn₄As₃ on 4H-SiC(000-1)", "family": "contacts to silicon carbide", "design": {"semiconductor": "4H-SiC", "face": "(000-1)", "contact": "Sn4As3"}, "name": "Sn₄As₃ on 4H-SiC(000-1)", "semiconductor": "4H-SiC", "semiconductor_face": "(000-1)", "contact": "Sn4As3", "contact_structure": "relaxed from COD 1010003", "contact_space_group": "R-3m", "spin": "none, so any magnetic order is left out", "terminating_element": null, "segregated_element": null, "method": "Periodic cells of alternating semiconductor and contact, each with two interfaces and its own orientation of the contact, which takes the strain. The learned potential PET-MAD chose each cell's endings and arrangement. Our DFT code then relaxed all but the semiconductor's middle in r²SCAN (PAW, 480 eV). A barrier joins r²SCAN's Fermi level to the bulk's HSE06 band edges through the electrostatic potential in that middle, with spin–orbit coupling in the valence edge. It is the named face's, and the interface energy is the mean of that face's and the opposite one's. The interface energy is against the bulk semiconductor and the strained contact, whose strain energy is the learned potential's, at the chemical potentials given, which are in the middle of any range that is left free, and against the pure element for any added atoms. That with no reservoir has each cell at the potentials that favour it least, of those that the two crystals allow. A relaxation has settled once its forces are under 0.12 eV/Å and the next step promises under 0.03 eV, or once they are under 0.35 eV/Å and two steps have gained under 0.03 eV.", "check_against_measurements": {"summary": "This method failed its comparison with measurements on such contacts. Against 8 published barriers of cleanly laid or reacted contacts on bare 6H-SiC, it was 0.39 eV off (root mean square), and 0.18 eV too high on average. Seven more, on oxygen-covered 3C-SiC, were 0.71 eV too low. Over all 15, the difference between two contacts was 0.51 eV off, which is worse than the 0.41 eV of predicting none, and had the right sign in only 12 of 23 pairs that differ by 0.2 eV or more. Most compounds, and interface energies, are unchecked. The calculated gaps are 0.11 to 0.14 eV under the measured ones in Hara's thesis (Kyoto University). So these values are this method's, and aren't known to be a real contact's.", "properties": {}}, "notes": ["with one cell, the barrier is that of the arrangement found, and another search could give a different one", "on this polar face the barrier is rough, as the potential's slope in the semiconductor's middle is followed in a straight line to the face", "arsenic's chemical potential is against its layers as r²SCAN relaxed them, which lie much further apart than in grey arsenic", "every interface is clean and at 0 K; the search lets the outer 3 to 4 Å of each crystal mix, which for a reactive metal can take up most or all of the contact, as that may be only 11 Å thick", "the search is short and can miss the lowest arrangement, and the barriers have no image lowering or band bending", "the k-mesh is shifted to leave out the zone's centre, so states at a band's very edge aren't sampled; a negative barrier means that the Fermi level lies in the band, and its size is rough", "VASP supplied the band edges' small steps from the k-mesh to the true extrema, and the spin–orbit shift", "the search could add or remove outer atoms, so the element that meets the contact needn't be the one that usually ends this face"], "electron_barrier_eV": 1.93, "hole_barrier_eV": 1.21, "hse06_band_gap_eV": 3.14, "interface_energy_J_per_m2": 1.49, "interface_energy_with_no_reservoir_J_per_m2": 1.49, "values_are": "means over the cells", "cells_without_a_result": 0, "barrier_standard_error_eV": 0.27, "barrier_standard_error_is": "from the 0.27 eV by which such a contact's cells usually scatter", "chemical_potentials_against_the_elements_eV": {"Si": -0.36, "C": -0.36, "Sn": -0.11, "As": -0.14}, "cells": [{"contact_face": "(0001)", "contact_strains_percent": [-1.0, -1.0], "area_angstrom2": 57.4, "formula": "C63As18Si63Sn24", "electron_barrier_eV": 1.93, "hole_barrier_eV": 1.21, "interface_energy_J_per_m2": 1.49, "rough_electron_barrier_at_the_opposite_face_eV": 1.08, "k_mesh": [4, 4, 1], "largest_force_eV_per_angstrom": 0.104, "relaxation_settled": true, "thickest_mixed_layer_angstrom": 0.0, "contact_atoms": 42, "contact_atoms_over_3.6_angstrom_from_the_semiconductors": 29, "structure_from_the_learned_potential": {"lattice_angstrom": [[6.152, 5.327, 0.0], [-7.689, 2.664, 0.0], [2.934, -0.024, 41.953]], "species": ["Sn", "Sn", "Sn", "Sn", "As", "As", "As", "Si", "Si", "Si", "Si", "Si", "Si", "Si", "C", "C", "C", "C", "C", "C", "C", "Si", "Si", "Si", "Si", "Si", "Si", "Si", "C", "C", "C", "C", "C", "C", "C", "Si", "Si", "Si", "Si", "Si", "Si", "Si", "C", "C", "C", "C", "C", "C", "C", "Si", "Si", "Si", "Si", "Si", "Si", "Si", "C", "C", "C", "C", "C", "C", "C", "Si", "Si", "Si", "Si", "Si", "Si", "Si", "C", "C", "C", "C", "C", "C", "C", "Si", "Si", "Si", "Si", "Si", "Si", "Si", "C", "C", "C", "C", "C", "C", "C", "Si", "Si", "Si", "Si", "Si", "Si", "Si", "C", "C", "C", "C", "C", "C", "C", "Si", "Si", "Si", "Si", "Si", "Si", "Si", "C", "C", "C", "C", "C", "C", "C", "Si", "Si", "Si", "Si", "Si", "Si", "Si", "C", "C", "C", "C", "C", "C", "C", "As", "As", "As", "Sn", "Sn", "Sn", "Sn", "Sn", "Sn", "Sn", "Sn", "As", "As", "As", "As", "Sn", "Sn", "Sn", "Sn", "As", "As", "As", "As", "Sn", "Sn", "Sn", "Sn", "As", "As", "As", "As", "Sn", "Sn", "Sn", "Sn"], "cartesian_positions_angstrom": [[3.072, 3.556, -14.091], [-0.06, 0.181, -13.109], [-0.125, 5.191, -13.102], [-4.421, 2.63, -13.108], [0.909, 2.676, -12.708], [3.393, 5.858, -12.71], [-2.772, 4.794, -12.712], [-1.533, 7.992, -10.409], [-4.615, 2.666, -10.408], [0.003, 5.336, -10.404], [1.493, 2.672, -10.397], [3.105, 5.367, -10.398], [-3.056, 5.29, -10.398], [-1.533, 2.668, -10.356], [3.076, 3.554, -9.865], [-6.149, 3.56, -9.777], [1.545, 6.215, -9.775], [-1.542, 6.216, -9.776], [-3.08, 3.539, -9.733], [-0.007, 3.571, -9.729], [-1.519, 0.893, -9.733], [3.076, 3.554, -7.905], [-6.153, 3.556, -7.879], [1.541, 6.219, -7.878], [-1.539, 6.216, -7.878], [-3.075, 3.547, -7.85], [-0.005, 3.558, -7.848], [-1.531, 0.894, -7.85], [-4.616, 4.448, -7.267], [1.545, 4.441, -7.266], [4.609, 4.437, -7.266], [0.0, 7.106, -7.264], [0.005, 1.78, -7.244], [-1.541, 4.446, -7.244], [-3.076, 1.774, -7.244], [0.002, 1.777, -5.346], [1.542, 4.441, -5.356], [-4.615, 4.445, -5.357], [4.611, 4.439, -5.356], [-3.078, 1.776, -5.346], [-1.538, 4.444, -5.346], [-0.0, 7.105, -5.357], [-6.149, 3.552, -4.726], [3.076, 3.553, -4.725], [-3.078, 3.554, -4.725], [-1.539, 6.22, -4.726], [-1.538, 0.887, -4.724], [0.002, 3.554, -4.725], [1.536, 6.215, -4.726], [-6.152, 3.552, -2.832], [3.076, 3.552, -2.832], [-3.076, 3.552, -2.832], [-1.538, 6.215, -2.832], [-1.538, 0.888, -2.832], [0.0, 3.552, -2.832], [1.538, 6.215, -2.832], [-4.614, 2.664, -2.209], [-3.076, 5.327, -2.209], [-1.538, 2.664, -2.209], [0.0, 5.327, -2.209], [0.0, 0.0, -2.209], [1.538, 2.664, -2.209], [3.076, 5.327, -2.209], [-4.614, 2.664, -0.315], [-3.076, 5.327, -0.315], [-1.538, 2.664, -0.315], [0.0, 5.327, -0.315], [0.0, 0.0, -0.315], [1.538, 2.664, -0.315], [3.076, 5.327, -0.315], [-6.152, 3.552, 0.315], [3.076, 3.552, 0.315], [-3.076, 3.552, 0.315], [-1.538, 6.215, 0.315], [-1.538, 0.888, 0.315], [0.0, 3.552, 0.315], [1.538, 6.215, 0.315], [-6.152, 3.552, 2.203], [3.076, 3.552, 2.203], [-3.076, 3.552, 2.203], [-1.538, 6.215, 2.203], [-1.538, 0.888, 2.203], [0.0, 3.552, 2.203], [1.538, 6.215, 2.203], [0.0, 1.776, 2.826], [1.538, 4.44, 2.826], [-4.614, 4.44, 2.826], [4.614, 4.44, 2.826], [-3.076, 1.776, 2.826], [-1.538, 4.44, 2.826], [0.0, 7.103, 2.826], [0.0, 1.775, 4.726], [1.537, 4.438, 4.723], [-4.613, 4.437, 4.724], [4.612, 4.439, 4.724], [-3.075, 1.774, 4.723], [-1.536, 4.437, 4.725], [0.0, 7.104, 4.723], [-6.152, 3.552, 5.356], [3.074, 3.549, 5.352], [-3.074, 3.548, 5.353], [-1.538, 6.215, 5.35], [-1.538, 0.887, 5.355], [0.002, 3.549, 5.358], [1.537, 6.214, 5.352], [-1.538, 6.216, 7.238], [1.536, 6.214, 7.242], [3.071, 3.546, 7.243], [-3.071, 3.542, 7.246], [-6.151, 3.549, 7.253], [-1.537, 0.888, 7.251], [0.002, 3.543, 7.255], [-3.075, 5.324, 7.849], [-4.614, 2.659, 7.864], [-0.002, 5.325, 7.863], [3.072, 5.32, 7.863], [-1.539, 7.986, 7.869], [-1.533, 2.66, 7.878], [1.543, 2.659, 7.89], [-3.073, 5.298, 9.737], [0.004, 5.306, 9.76], [3.09, 5.331, 9.76], [-4.617, 2.676, 9.77], [-0.006, 0.013, 9.777], [1.529, 2.646, 9.813], [-1.531, 2.663, 9.803], [1.537, 6.212, 10.358], [-1.546, 6.206, 10.354], [-3.077, 3.548, 10.353], [3.1, 3.546, 10.379], [-1.546, 0.882, 10.369], [-6.157, 3.533, 10.394], [0.01, 3.557, 10.398], [-1.644, 6.18, 12.337], [1.497, 6.239, 12.351], [3.287, 3.548, 12.363], [-3.133, 3.639, 12.637], [-6.199, 3.325, 12.671], [-1.721, 0.835, 12.647], [0.08, 3.772, 12.676], [1.396, 2.658, 15.682], [-2.476, 3.995, 15.789], [4.443, 5.295, 15.766], [0.618, 6.648, 15.709], [-0.902, 2.188, 17.121], [-4.77, 3.514, 17.179], [2.137, 4.886, 17.191], [-1.66, 6.218, 17.201], [-3.297, 1.774, 19.122], [-7.109, 3.101, 19.153], [-0.2, 4.435, 19.162], [-4.058, 5.785, 19.144], [0.597, 6.645, 20.764], [4.44, 5.328, 20.763], [-2.494, 3.984, 20.761], [1.358, 2.65, 20.786], [-0.983, 2.246, 22.421], [-4.832, 3.521, 22.433], [2.147, 4.87, 22.428], [-1.748, 6.209, 22.415], [-3.242, 1.759, 24.361], [-7.063, 3.155, 24.339], [-0.132, 4.373, 24.334], [-4.066, 5.756, 24.338], [0.559, 6.673, 25.755], [4.436, 5.274, 25.775], [-2.434, 3.995, 25.768], [1.372, 2.655, 25.899]]}, "structure_relaxed_in_r2scan": {"lattice_angstrom": [[6.152, 5.327, 0.0], [-7.689, 2.664, 0.0], [2.811, -0.049, 42.167]], "species": ["Sn", "Sn", "Sn", "Sn", "As", "As", "As", "Si", "Si", "Si", "Si", "Si", "Si", "Si", "C", "C", "C", "C", "C", "C", "C", "Si", "Si", "Si", "Si", "Si", "Si", "Si", "C", "C", "C", "C", "C", "C", "C", "Si", "Si", "Si", "Si", "Si", "Si", "Si", "C", "C", "C", "C", "C", "C", "C", "Si", "Si", "Si", "Si", "Si", "Si", "Si", "C", "C", "C", "C", "C", "C", "C", "Si", "Si", "Si", "Si", "Si", "Si", "Si", "C", "C", "C", "C", "C", "C", "C", "Si", "Si", "Si", "Si", "Si", "Si", "Si", "C", "C", "C", "C", "C", "C", "C", "Si", "Si", "Si", "Si", "Si", "Si", "Si", "C", "C", "C", "C", "C", "C", "C", "Si", "Si", "Si", "Si", "Si", "Si", "Si", "C", "C", "C", "C", "C", "C", "C", "Si", "Si", "Si", "Si", "Si", "Si", "Si", "C", "C", "C", "C", "C", "C", "C", "As", "As", "As", "Sn", "Sn", "Sn", "Sn", "Sn", "Sn", "Sn", "Sn", "As", "As", "As", "As", "Sn", "Sn", "Sn", "Sn", "As", "As", "As", "As", "Sn", "Sn", "Sn", "Sn", "As", "As", "As", "As", "Sn", "Sn", "Sn", "Sn"], "cartesian_positions_angstrom": [[3.152, 3.569, -14.2], [-0.041, 0.243, -13.132], [-0.127, 5.168, -13.112], [-4.465, 2.576, -13.134], [1.027, 2.711, -12.718], [3.395, 5.853, -12.716], [-2.783, 4.751, -12.717], [-1.53, 7.996, -10.432], [-4.627, 2.655, -10.427], [-0.003, 5.334, -10.428], [1.508, 2.665, -10.397], [3.088, 5.359, -10.401], [-3.06, 5.298, -10.408], [-1.549, 2.664, -10.242], [3.077, 3.554, -9.839], [-6.153, 3.561, -9.77], [1.539, 6.211, -9.77], [-1.545, 6.216, -9.782], [-3.094, 3.541, -9.739], [-0.009, 3.561, -9.746], [-1.527, 0.885, -9.737], [3.076, 3.552, -7.902], [-6.154, 3.553, -7.882], [1.537, 6.216, -7.882], [-1.54, 6.216, -7.888], [-3.084, 3.546, -7.844], [-0.005, 3.556, -7.847], [-1.533, 0.887, -7.844], [-4.62, 4.446, -7.256], [1.543, 4.439, -7.259], [4.609, 4.433, -7.258], [-0.002, 7.104, -7.26], [0.002, 1.777, -7.239], [-1.543, 4.443, -7.244], [-3.079, 1.771, -7.239], [0.001, 1.775, -5.346], [1.54, 4.439, -5.354], [-4.616, 4.443, -5.353], [4.611, 4.437, -5.354], [-3.079, 1.775, -5.346], [-1.539, 4.443, -5.349], [-0.002, 7.104, -5.358], [-6.151, 3.551, -4.725], [3.075, 3.552, -4.724], [-3.078, 3.553, -4.724], [-1.539, 6.218, -4.725], [-1.539, 0.886, -4.724], [-0.0, 3.553, -4.724], [1.535, 6.214, -4.725], [-6.152, 3.552, -2.832], [3.076, 3.552, -2.832], [-3.076, 3.552, -2.832], [-1.538, 6.215, -2.832], [-1.538, 0.888, -2.832], [0.0, 3.552, -2.832], [1.538, 6.215, -2.832], [-4.614, 2.664, -2.209], [-3.076, 5.327, -2.209], [-1.538, 2.664, -2.209], [0.0, 5.327, -2.209], [0.0, 0.0, -2.209], [1.538, 2.664, -2.209], [3.076, 5.327, -2.209], [-4.614, 2.664, -0.315], [-3.076, 5.327, -0.315], [-1.538, 2.664, -0.315], [0.0, 5.327, -0.315], [0.0, 0.0, -0.315], [1.538, 2.664, -0.315], [3.076, 5.327, -0.315], [-6.152, 3.552, 0.315], [3.076, 3.552, 0.315], [-3.076, 3.552, 0.315], [-1.538, 6.215, 0.315], [-1.538, 0.888, 0.315], [0.0, 3.552, 0.315], [1.538, 6.215, 0.315], [-6.152, 3.552, 2.203], [3.076, 3.552, 2.203], [-3.076, 3.552, 2.203], [-1.538, 6.215, 2.203], [-1.538, 0.888, 2.203], [0.0, 3.552, 2.203], [1.538, 6.215, 2.203], [0.0, 1.776, 2.826], [1.538, 4.44, 2.826], [-4.614, 4.44, 2.826], [4.614, 4.44, 2.826], [-3.076, 1.776, 2.826], [-1.538, 4.44, 2.826], [0.0, 7.103, 2.826], [-0.001, 1.775, 4.724], [1.536, 4.438, 4.722], [-4.614, 4.437, 4.722], [4.612, 4.439, 4.722], [-3.076, 1.774, 4.722], [-1.537, 4.438, 4.723], [0.0, 7.104, 4.721], [-6.153, 3.552, 5.351], [3.073, 3.55, 5.347], [-3.074, 3.549, 5.348], [-1.537, 6.215, 5.346], [-1.539, 0.887, 5.351], [0.0, 3.55, 5.355], [1.536, 6.213, 5.349], [-1.537, 6.218, 7.234], [1.535, 6.215, 7.238], [3.07, 3.549, 7.236], [-3.072, 3.544, 7.238], [-6.152, 3.551, 7.244], [-1.538, 0.889, 7.244], [-0.001, 3.547, 7.251], [-3.075, 5.328, 7.839], [-4.613, 2.661, 7.853], [-0.004, 5.329, 7.866], [3.071, 5.322, 7.854], [-1.54, 7.988, 7.859], [-1.536, 2.661, 7.87], [1.54, 2.662, 7.875], [-3.079, 5.298, 9.718], [0.005, 5.306, 9.764], [3.089, 5.331, 9.747], [-4.615, 2.676, 9.752], [-0.007, 0.02, 9.76], [1.522, 2.643, 9.79], [-1.535, 2.664, 9.79], [1.545, 6.216, 10.36], [-1.556, 6.216, 10.36], [-3.078, 3.555, 10.344], [3.091, 3.54, 10.363], [-1.546, 0.883, 10.364], [-6.154, 3.53, 10.376], [0.007, 3.554, 10.398], [-1.68, 6.219, 12.311], [1.573, 6.253, 12.346], [3.184, 3.495, 12.331], [-3.128, 3.69, 12.595], [-6.16, 3.32, 12.636], [-1.689, 0.87, 12.621], [0.1, 3.726, 12.671], [1.412, 2.664, 15.737], [-2.483, 4.013, 15.856], [4.453, 5.29, 15.808], [0.607, 6.666, 15.769], [-0.913, 2.193, 17.146], [-4.818, 3.532, 17.236], [2.119, 4.882, 17.196], [-1.686, 6.226, 17.258], [-3.258, 1.768, 19.158], [-7.088, 3.1, 19.194], [-0.184, 4.455, 19.199], [-4.037, 5.768, 19.185], [0.63, 6.661, 20.775], [4.452, 5.348, 20.794], [-2.458, 3.97, 20.782], [1.346, 2.658, 20.866], [-0.97, 2.226, 22.445], [-4.822, 3.534, 22.484], [2.133, 4.88, 22.464], [-1.745, 6.195, 22.44], [-3.233, 1.781, 24.466], [-7.04, 3.123, 24.433], [-0.119, 4.414, 24.447], [-4.018, 5.762, 24.368], [0.579, 6.665, 25.845], [4.451, 5.274, 25.796], [-2.453, 4.036, 25.801], [1.394, 2.647, 25.921]]}}], "run_times": ["structure search with the learned potential PET-MAD (168 atoms): 905 s on 16 vCPUs (AMD EPYC).", "r²SCAN relaxation in our DFT code (168 atoms): 173 s on 16 vCPUs (AMD EPYC).", "r²SCAN single point in our DFT code (168 atoms): 660 s on 16 vCPUs (AMD EPYC)."]}